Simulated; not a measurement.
{"formula": "Gd(IO3)3", "space_group": "P2_1/c", "property": "infrared spectrum", "method": {"name": "r²SCAN, from the harmonic vibrations at Γ and the Born charges, with those charges from Berry phases, and with the electronic permittivity in HSE06", "program": "dft", "known_error": "In our tests of r²SCAN on 200 measured infrared and Raman lines of 41 crystals, half of the frequencies were within 1.6% and nine in ten within 7%, soft ones worst, but no intensity was compared with a measurement; none of those tests was on a magnet."}, "notes": ["In our tests HSE06's electronic permittivity was 5% below the measured one in MnO, and 7 to 25% below PBEsol+U's in four oxides.", "By symmetry, the optical modes are 39Ag + 39Bg, seen in Raman spectra alone; and 38Au + 37Bu, seen in infrared spectra alone.", "Only a few kinds of bond are examined in naming a mode's motion, so it may also stretch others.", "The lines are at their harmonic, transverse frequencies. Stability away from Γ wasn't calculated. Intensities are areas, averaged over directions and for a mole of the formula as it's written. A relative one has the largest as 100, and is null where symmetry forbids the line. Brackets give the direction of the field that is absorbed. Only the main shares of the kinetic energy are given.", "The values leave out spin–orbit coupling.", "The remaining notes are on the crystal's structure and ground state.", "The gap in r²SCAN is typically 20 to 30% too narrow, by our tests.", "r²SCAN can choose the wrong magnetic order, or give one to a crystal that really has none."], "caution": "The crystal's structure or ground state is in some doubt; see the notes after the results.", "structure": {"cell": {"a": 7.159, "b": 8.58, "c": 13.452, "beta": 99.55}, "sites": [["Gd", "4e", 0.1724, 0.2432, 0.1447], ["I", "4e", 0.167, 0.7058, 0.1114], ["I", "4e", 0.2684, 0.0225, 0.89], ["I", "4e", 0.3293, 0.5437, 0.8573], ["O", "4e", 0.0218, 0.5251, 0.3879], ["O", "4e", 0.0298, 0.1684, 0.4884], ["O", "4e", 0.1495, 0.6932, 0.8243], ["O", "4e", 0.1548, 0.5269, 0.182], ["O", "4e", 0.2291, 0.2093, 0.825], ["O", "4e", 0.3215, 0.08, 0.0204], ["O", "4e", 0.3387, 0.0297, 0.2318], ["O", "4e", 0.3637, 0.6641, 0.047], ["O", "4e", 0.4711, 0.1717, 0.6363]], "relaxed_in": "r²SCAN", "starting_structure": "a measured one from the Crystallography Open Database"}, "values": {"infrared_active_lines": 75, "strongest_line_cm-1": 749, "its_intensity_km_per_mol": 1429, "total_intensity_km_per_mol": 7368, "highest_polar_longitudinal_frequency_cm-1": 882, "lines": [{"frequency_cm-1": 34, "symmetry": "Au (∥ b)", "relative_intensity": 0, "raman_active": false, "kinetic_energy": "I 61%, O 23%, Gd 16%", "motion": "shifts IO₃ groups"}, {"frequency_cm-1": 35, "symmetry": "Ag", "relative_intensity": null, "raman_active": true, "kinetic_energy": "I 56%, O 24%, Gd 20%", "motion": "shifts IO₃ groups"}, {"frequency_cm-1": 51, "symmetry": "Bg", "relative_intensity": null, "raman_active": true, "kinetic_energy": "I 50%, Gd 33%, O 17%", "motion": "shifts IO₃ groups"}, {"frequency_cm-1": 57, "symmetry": "Ag", "relative_intensity": null, "raman_active": true, "kinetic_energy": "I 39%, O 35%, Gd 26%"}, {"frequency_cm-1": 58, "symmetry": "Bu (⊥ b)", "relative_intensity": 0, "raman_active": false, "kinetic_energy": "I 52%, O 43%", "motion": "shifts IO₃ groups"}, {"frequency_cm-1": 59, "symmetry": "Ag", "relative_intensity": null, "raman_active": true, "kinetic_energy": "I 62%, O 23%, Gd 15%", "motion": "shifts IO₃ groups"}, {"frequency_cm-1": 61, "symmetry": "Bg", "relative_intensity": null, "raman_active": true, "kinetic_energy": "I 67%, O 29%", "motion": "shifts IO₃ groups"}, {"frequency_cm-1": 62, "symmetry": "Bg", "relative_intensity": null, "raman_active": true, "kinetic_energy": "I 47%, O 34%, Gd 19%"}, {"frequency_cm-1": 64, "symmetry": "Au (∥ b)", "relative_intensity": 0, "raman_active": false, "kinetic_energy": "O 37%, I 35%, Gd 28%"}, {"frequency_cm-1": 64, "symmetry": "Bu (⊥ b)", "relative_intensity": 0, "raman_active": false, "kinetic_energy": "I 48%, O 28%, Gd 23%", "motion": "shifts IO₃ groups"}, {"frequency_cm-1": 69, "symmetry": "Bg", "relative_intensity": null, "raman_active": true, "kinetic_energy": "I 47%, O 33%, Gd 20%", "motion": "shifts IO₃ groups"}, {"frequency_cm-1": 72, "symmetry": "Ag", "relative_intensity": null, "raman_active": true, "kinetic_energy": "I 53%, Gd 27%, O 20%", "motion": "shifts IO₃ groups"}, {"frequency_cm-1": 74, "symmetry": "Ag", "relative_intensity": null, "raman_active": true, "kinetic_energy": "I 41%, O 39%, Gd 20%"}, {"frequency_cm-1": 76, "symmetry": "Au (∥ b)", "relative_intensity": 0, "raman_active": false, "kinetic_energy": "I 62%, O 32%", "motion": "shifts IO₃ groups"}, {"frequency_cm-1": 78, "symmetry": "Au (∥ b)", "relative_intensity": 0, "raman_active": false, "kinetic_energy": "I 50%, O 39%", "motion": "shifts IO₃ groups"}, {"frequency_cm-1": 81, "symmetry": "Bg", "relative_intensity": null, "raman_active": true, "kinetic_energy": "I 48%, O 47%", "motion": "shifts IO₃ groups"}, {"frequency_cm-1": 82, "symmetry": "Bu (⊥ b)", "relative_intensity": 0, "raman_active": false, "kinetic_energy": "I 70%, O 30%", "motion": "shifts IO₃ groups"}, {"frequency_cm-1": 84, "symmetry": "Au (∥ b)", "relative_intensity": 0, "raman_active": false, "kinetic_energy": "I 64%, O 26%", "motion": "shifts IO₃ groups"}, {"frequency_cm-1": 84, "symmetry": "Bu (⊥ b)", "relative_intensity": 0, "raman_active": false, "kinetic_energy": "I 60%, O 23%, Gd 17%", "motion": "shifts IO₃ groups"}, {"frequency_cm-1": 85, "symmetry": "Ag", "relative_intensity": null, "raman_active": true, "kinetic_energy": "I 63%, O 26%", "motion": "shifts IO₃ groups"}, {"frequency_cm-1": 90, "symmetry": "Au (∥ b)", "relative_intensity": 0, "raman_active": false, "kinetic_energy": "I 50%, O 32%, Gd 18%", "motion": "shifts IO₃ groups"}, {"frequency_cm-1": 92, "symmetry": "Bg", "relative_intensity": null, "raman_active": true, "kinetic_energy": "I 62%, O 25%", "motion": "shifts IO₃ groups"}, {"frequency_cm-1": 95, "symmetry": "Ag", "relative_intensity": null, "raman_active": true, "kinetic_energy": "I 59%, O 31%", "motion": "shifts IO₃ groups"}, {"frequency_cm-1": 96, "symmetry": "Au (∥ b)", "relative_intensity": 0, "raman_active": false, "kinetic_energy": "I 62%, O 25%", "motion": "shifts IO₃ groups"}, {"frequency_cm-1": 98, "symmetry": "Bu (⊥ b)", "relative_intensity": 0, "raman_active": false, "kinetic_energy": "O 51%, I 35%"}, {"frequency_cm-1": 102, "symmetry": "Au (∥ b)", "relative_intensity": 0, "raman_active": false, "kinetic_energy": "I 55%, O 43%"}, {"frequency_cm-1": 104, "symmetry": "Bu (⊥ b)", "relative_intensity": 0, "raman_active": false, "kinetic_energy": "I 63%, O 33%", "motion": "shifts IO₃ groups"}, {"frequency_cm-1": 104, "symmetry": "Ag", "relative_intensity": null, "raman_active": true, "kinetic_energy": "I 57%, O 39%", "motion": "shifts IO₃ groups"}, {"frequency_cm-1": 104, "symmetry": "Bg", "relative_intensity": null, "raman_active": true, "kinetic_energy": "O 49%, I 45%"}, {"frequency_cm-1": 106, "symmetry": "Bg", "relative_intensity": null, "raman_active": true, "kinetic_energy": "I 57%, O 38%", "motion": "shifts IO₃ groups"}, {"frequency_cm-1": 109, "symmetry": "Bg", "relative_intensity": null, "raman_active": true, "kinetic_energy": "I 59%, O 30%", "motion": "shifts IO₃ groups"}, {"frequency_cm-1": 111, "symmetry": "Bu (⊥ b)", "relative_intensity": 2, "raman_active": false, "kinetic_energy": "O 49%, I 29%, Gd 22%"}, {"frequency_cm-1": 115, "symmetry": "Bu (⊥ b)", "relative_intensity": 1, "raman_active": false, "kinetic_energy": "I 55%, O 38%", "motion": "shifts IO₃ groups"}, {"frequency_cm-1": 117, "symmetry": "Au (∥ b)", "relative_intensity": 0, "raman_active": false, "kinetic_energy": "I 52%, O 41%", "motion": "shifts IO₃ groups"}, {"frequency_cm-1": 117, "symmetry": "Ag", "relative_intensity": null, "raman_active": true, "kinetic_energy": "I 68%, O 27%", "motion": "shifts IO₃ groups"}, {"frequency_cm-1": 119, "symmetry": "Ag", "relative_intensity": null, "raman_active": true, "kinetic_energy": "O 58%, I 41%", "motion": "turns IO₃ groups"}, {"frequency_cm-1": 123, "symmetry": "Bg", "relative_intensity": null, "raman_active": true, "kinetic_energy": "I 68%, O 18%", "motion": "shifts IO₃ groups"}, {"frequency_cm-1": 128, "symmetry": "Bu (⊥ b)", "relative_intensity": 1, "raman_active": false, "kinetic_energy": "O 49%, I 30%, Gd 20%"}, {"frequency_cm-1": 130, "symmetry": "Au (∥ b)", "relative_intensity": 1, "raman_active": false, "kinetic_energy": "I 37%, O 32%, Gd 31%"}, {"frequency_cm-1": 131, "symmetry": "Ag", "relative_intensity": null, "raman_active": true, "kinetic_energy": "O 46%, I 37%, Gd 17%"}, {"frequency_cm-1": 136, "symmetry": "Bu (⊥ b)", "relative_intensity": 6, "raman_active": false, "kinetic_energy": "O 65%, I 29%", "motion": "turns IO₃ groups"}, {"frequency_cm-1": 137, "symmetry": "Au (∥ b)", "relative_intensity": 0, "raman_active": false, "kinetic_energy": "O 61%, I 26%", "motion": "turns IO₃ groups"}, {"frequency_cm-1": 138, "symmetry": "Bg", "relative_intensity": null, "raman_active": true, "kinetic_energy": "Gd 38%, O 36%, I 26%"}, {"frequency_cm-1": 139, "symmetry": "Ag", "relative_intensity": null, "raman_active": true, "kinetic_energy": "I 46%, O 34%, Gd 20%", "motion": "shifts IO₃ groups"}, {"frequency_cm-1": 140, "symmetry": "Bu (⊥ b)", "relative_intensity": 0, "raman_active": false, "kinetic_energy": "I 44%, O 31%, Gd 24%"}, {"frequency_cm-1": 141, "symmetry": "Bg", "relative_intensity": null, "raman_active": true, "kinetic_energy": "I 45%, O 40%"}, {"frequency_cm-1": 141, "symmetry": "Au (∥ b)", "relative_intensity": 0, "raman_active": false, "kinetic_energy": "O 62%, Gd 23%, I 15%"}, {"frequency_cm-1": 144, "symmetry": "Bg", "relative_intensity": null, "raman_active": true, "kinetic_energy": "O 43%, I 31%, Gd 27%"}, {"frequency_cm-1": 147, "symmetry": "Ag", "relative_intensity": null, "raman_active": true, "kinetic_energy": "O 51%, Gd 37%"}, {"frequency_cm-1": 148, "symmetry": "Bu (⊥ b)", "relative_intensity": 7, "raman_active": false, "kinetic_energy": "O 64%, Gd 19%, I 17%"}, {"frequency_cm-1": 153, "symmetry": "Ag", "relative_intensity": null, "raman_active": true, "kinetic_energy": "O 64%, I 22%"}, {"frequency_cm-1": 154, "symmetry": "Bg", "relative_intensity": null, "raman_active": true, "kinetic_energy": "O 57%, I 25%, Gd 18%", "motion": "turns IO₃ groups"}, {"frequency_cm-1": 154, "symmetry": "Au (∥ b)", "relative_intensity": 0, "raman_active": false, "kinetic_energy": "O 56%, Gd 24%, I 20%", "motion": "turns IO₃ groups"}, {"frequency_cm-1": 163, "symmetry": "Bu (⊥ b)", "relative_intensity": 3, "raman_active": false, "kinetic_energy": "O 55%, Gd 28%, I 17%"}, {"frequency_cm-1": 163, "symmetry": "Au (∥ b)", "relative_intensity": 4, "raman_active": false, "kinetic_energy": "O 51%, I 25%, Gd 24%"}, {"frequency_cm-1": 168, "symmetry": "Bg", "relative_intensity": null, "raman_active": true, "kinetic_energy": "O 85%", "motion": "turns IO₃ groups"}, {"frequency_cm-1": 171, "symmetry": "Ag", "relative_intensity": null, "raman_active": true, "kinetic_energy": "Gd 38%, I 32%, O 29%"}, {"frequency_cm-1": 175, "symmetry": "Au (∥ b)", "relative_intensity": 4, "raman_active": false, "kinetic_energy": "O 85%", "motion": "turns IO₃ groups"}, {"frequency_cm-1": 176, "symmetry": "Bu (⊥ b)", "relative_intensity": 5, "raman_active": false, "kinetic_energy": "O 41%, Gd 30%, I 29%"}, {"frequency_cm-1": 182, "symmetry": "Bg", "relative_intensity": null, "raman_active": true, "kinetic_energy": "O 66%, Gd 20%", "motion": "turns IO₃ groups"}, {"frequency_cm-1": 182, "symmetry": "Ag", "relative_intensity": null, "raman_active": true, "kinetic_energy": "O 78%", "motion": "turns IO₃ groups"}, {"frequency_cm-1": 183, "symmetry": "Bg", "relative_intensity": null, "raman_active": true, "kinetic_energy": "O 66%, Gd 21%", "motion": "turns IO₃ groups"}, {"frequency_cm-1": 184, "symmetry": "Au (∥ b)", "relative_intensity": 6, "raman_active": false, "kinetic_energy": "O 80%", "motion": "turns IO₃ groups"}, {"frequency_cm-1": 189, "symmetry": "Ag", "relative_intensity": null, "raman_active": true, "kinetic_energy": "O 86%", "motion": "turns IO₃ groups"}, {"frequency_cm-1": 189, "symmetry": "Bu (⊥ b)", "relative_intensity": 0, "raman_active": false, "kinetic_energy": "O 92%", "motion": "turns IO₃ groups"}, {"frequency_cm-1": 197, "symmetry": "Au (∥ b)", "relative_intensity": 1, "raman_active": false, "kinetic_energy": "O 61%, Gd 24%, I 15%", "motion": "turns IO₃ groups"}, {"frequency_cm-1": 198, "symmetry": "Bu (⊥ b)", "relative_intensity": 12, "raman_active": false, "kinetic_energy": "O 63%, I 18%, Gd 18%", "motion": "turns IO₃ groups"}, {"frequency_cm-1": 204, "symmetry": "Ag", "relative_intensity": null, "raman_active": true, "kinetic_energy": "O 86%", "motion": "turns IO₃ groups"}, {"frequency_cm-1": 208, "symmetry": "Bg", "relative_intensity": null, "raman_active": true, "kinetic_energy": "O 84%", "motion": "turns IO₃ groups"}, {"frequency_cm-1": 209, "symmetry": "Ag", "relative_intensity": null, "raman_active": true, "kinetic_energy": "O 91%", "motion": "turns IO₃ groups"}, {"frequency_cm-1": 220, "symmetry": "Bu (⊥ b)", "relative_intensity": 2, "raman_active": false, "kinetic_energy": "O 95%", "motion": "turns IO₃ groups"}, {"frequency_cm-1": 221, "symmetry": "Au (∥ b)", "relative_intensity": 0, "raman_active": false, "kinetic_energy": "O 85%", "motion": "turns IO₃ groups"}, {"frequency_cm-1": 223, "symmetry": "Bg", "relative_intensity": null, "raman_active": true, "kinetic_energy": "O 85%", "motion": "turns IO₃ groups"}, {"frequency_cm-1": 225, "symmetry": "Au (∥ b)", "relative_intensity": 0, "raman_active": false, "kinetic_energy": "O 92%", "motion": "turns IO₃ groups"}, {"frequency_cm-1": 228, "symmetry": "Bu (⊥ b)", "relative_intensity": 5, "raman_active": false, "kinetic_energy": "O 93%", "motion": "turns IO₃ groups"}, {"frequency_cm-1": 231, "symmetry": "Ag", "relative_intensity": null, "raman_active": true, "kinetic_energy": "O 91%", "motion": "turns IO₃ groups"}, {"frequency_cm-1": 235, "symmetry": "Bu (⊥ b)", "relative_intensity": 13, "raman_active": false, "kinetic_energy": "O 92%", "motion": "turns IO₃ groups"}, {"frequency_cm-1": 235, "symmetry": "Bg", "relative_intensity": null, "raman_active": true, "kinetic_energy": "O 97%", "motion": "turns IO₃ groups"}, {"frequency_cm-1": 241, "symmetry": "Au (∥ b)", "relative_intensity": 0, "raman_active": false, "kinetic_energy": "O 91%", "motion": "turns IO₃ groups"}, {"frequency_cm-1": 259, "symmetry": "Bg", "relative_intensity": null, "raman_active": true, "kinetic_energy": "O 91%", "motion": "turns IO₃ groups"}, {"frequency_cm-1": 261, "symmetry": "Ag", "relative_intensity": null, "raman_active": true, "kinetic_energy": "O 93%", "motion": "turns IO₃ groups"}, {"frequency_cm-1": 299, "symmetry": "Bu (⊥ b)", "relative_intensity": 13, "raman_active": false, "kinetic_energy": "O 90%", "motion": "bends IO₃ groups"}, {"frequency_cm-1": 299, "symmetry": "Au (∥ b)", "relative_intensity": 2, "raman_active": false, "kinetic_energy": "O 91%", "motion": "bends IO₃ groups"}, {"frequency_cm-1": 304, "symmetry": "Ag", "relative_intensity": null, "raman_active": true, "kinetic_energy": "O 93%", "motion": "bends IO₃ groups"}, {"frequency_cm-1": 305, "symmetry": "Bg", "relative_intensity": null, "raman_active": true, "kinetic_energy": "O 93%", "motion": "bends IO₃ groups"}, {"frequency_cm-1": 309, "symmetry": "Au (∥ b)", "relative_intensity": 2, "raman_active": false, "kinetic_energy": "O 93%", "motion": "bends IO₃ groups"}, {"frequency_cm-1": 310, "symmetry": "Ag", "relative_intensity": null, "raman_active": true, "kinetic_energy": "O 91%", "motion": "bends IO₃ groups"}, {"frequency_cm-1": 317, "symmetry": "Ag", "relative_intensity": null, "raman_active": true, "kinetic_energy": "O 95%", "motion": "bends IO₃ groups"}, {"frequency_cm-1": 317, "symmetry": "Bu (⊥ b)", "relative_intensity": 0, "raman_active": false, "kinetic_energy": "O 91%", "motion": "bends IO₃ groups"}, {"frequency_cm-1": 320, "symmetry": "Bg", "relative_intensity": null, "raman_active": true, "kinetic_energy": "O 93%", "motion": "bends IO₃ groups"}, {"frequency_cm-1": 324, "symmetry": "Bu (⊥ b)", "relative_intensity": 7, "raman_active": false, "kinetic_energy": "O 93%", "motion": "bends IO₃ groups"}, {"frequency_cm-1": 329, "symmetry": "Bg", "relative_intensity": null, "raman_active": true, "kinetic_energy": "O 93%", "motion": "bends IO₃ groups"}, {"frequency_cm-1": 332, "symmetry": "Bu (⊥ b)", "relative_intensity": 3, "raman_active": false, "kinetic_energy": "O 94%", "motion": "bends IO₃ groups"}, {"frequency_cm-1": 332, "symmetry": "Au (∥ b)", "relative_intensity": 0, "raman_active": false, "kinetic_energy": "O 93%", "motion": "bends IO₃ groups"}, {"frequency_cm-1": 339, "symmetry": "Au (∥ b)", "relative_intensity": 0, "raman_active": false, "kinetic_energy": "O 92%", "motion": "bends IO₃ groups"}, {"frequency_cm-1": 340, "symmetry": "Bg", "relative_intensity": null, "raman_active": true, "kinetic_energy": "O 94%", "motion": "bends IO₃ groups"}, {"frequency_cm-1": 345, "symmetry": "Ag", "relative_intensity": null, "raman_active": true, "kinetic_energy": "O 91%", "motion": "bends IO₃ groups"}, {"frequency_cm-1": 348, "symmetry": "Au (∥ b)", "relative_intensity": 15, "raman_active": false, "kinetic_energy": "O 86%", "motion": "bends IO₃ groups"}, {"frequency_cm-1": 354, "symmetry": "Bu (⊥ b)", "relative_intensity": 0, "raman_active": false, "kinetic_energy": "O 94%", "motion": "bends IO₃ groups"}, {"frequency_cm-1": 356, "symmetry": "Ag", "relative_intensity": null, "raman_active": true, "kinetic_energy": "O 95%", "motion": "bends IO₃ groups"}, {"frequency_cm-1": 357, "symmetry": "Bu (⊥ b)", "relative_intensity": 4, "raman_active": false, "kinetic_energy": "O 87%", "motion": "bends IO₃ groups"}, {"frequency_cm-1": 359, "symmetry": "Bg", "relative_intensity": null, "raman_active": true, "kinetic_energy": "O 95%", "motion": "bends IO₃ groups"}, {"frequency_cm-1": 364, "symmetry": "Au (∥ b)", "relative_intensity": 0, "raman_active": false, "kinetic_energy": "O 94%", "motion": "bends IO₃ groups"}, {"frequency_cm-1": 364, "symmetry": "Ag", "relative_intensity": null, "raman_active": true, "kinetic_energy": "O 93%", "motion": "bends IO₃ groups"}, {"frequency_cm-1": 367, "symmetry": "Bg", "relative_intensity": null, "raman_active": true, "kinetic_energy": "O 91%", "motion": "bends IO₃ groups"}, {"frequency_cm-1": 374, "symmetry": "Au (∥ b)", "relative_intensity": 5, "raman_active": false, "kinetic_energy": "O 92%", "motion": "bends IO₃ groups"}, {"frequency_cm-1": 379, "symmetry": "Bu (⊥ b)", "relative_intensity": 6, "raman_active": false, "kinetic_energy": "O 92%", "motion": "bends IO₃ groups"}, {"frequency_cm-1": 382, "symmetry": "Ag", "relative_intensity": null, "raman_active": true, "kinetic_energy": "O 90%", "motion": "bends IO₃ groups"}, {"frequency_cm-1": 394, "symmetry": "Bg", "relative_intensity": null, "raman_active": true, "kinetic_energy": "O 88%", "motion": "bends IO₃ groups"}, {"frequency_cm-1": 396, "symmetry": "Bu (⊥ b)", "relative_intensity": 2, "raman_active": false, "kinetic_energy": "O 86%", "motion": "bends IO₃ groups"}, {"frequency_cm-1": 403, "symmetry": "Au (∥ b)", "relative_intensity": 2, "raman_active": false, "kinetic_energy": "O 86%", "motion": "bends IO₃ groups"}, {"frequency_cm-1": 405, "symmetry": "Bg", "relative_intensity": null, "raman_active": true, "kinetic_energy": "O 87%", "motion": "bends IO₃ groups"}, {"frequency_cm-1": 406, "symmetry": "Ag", "relative_intensity": null, "raman_active": true, "kinetic_energy": "O 86%", "motion": "bends IO₃ groups"}, {"frequency_cm-1": 407, "symmetry": "Au (∥ b)", "relative_intensity": 11, "raman_active": false, "kinetic_energy": "O 86%", "motion": "bends IO₃ groups"}, {"frequency_cm-1": 411, "symmetry": "Bu (⊥ b)", "relative_intensity": 9, "raman_active": false, "kinetic_energy": "O 87%", "motion": "bends IO₃ groups"}, {"frequency_cm-1": 415, "symmetry": "Ag", "relative_intensity": null, "raman_active": true, "kinetic_energy": "O 89%", "motion": "bends IO₃ groups"}, {"frequency_cm-1": 424, "symmetry": "Bg", "relative_intensity": null, "raman_active": true, "kinetic_energy": "O 88%", "motion": "bends IO₃ groups"}, {"frequency_cm-1": 726, "symmetry": "Bu (⊥ b)", "relative_intensity": 10, "raman_active": false, "kinetic_energy": "O 89%", "motion": "stretches I–O antisymmetrically"}, {"frequency_cm-1": 727, "symmetry": "Bg", "relative_intensity": null, "raman_active": true, "kinetic_energy": "O 89%", "motion": "stretches I–O antisymmetrically"}, {"frequency_cm-1": 733, "symmetry": "Au (∥ b)", "relative_intensity": 34, "raman_active": false, "kinetic_energy": "O 89%", "motion": "stretches I–O antisymmetrically"}, {"frequency_cm-1": 739, "symmetry": "Ag", "relative_intensity": null, "raman_active": true, "kinetic_energy": "O 89%", "motion": "stretches I–O antisymmetrically"}, {"frequency_cm-1": 742, "symmetry": "Au (∥ b)", "relative_intensity": 0, "raman_active": false, "kinetic_energy": "O 88%", "motion": "stretches I–O antisymmetrically"}, {"frequency_cm-1": 742, "symmetry": "Ag", "relative_intensity": null, "raman_active": true, "kinetic_energy": "O 88%", "motion": "stretches I–O antisymmetrically"}, {"frequency_cm-1": 749, "symmetry": "Bu (⊥ b)", "relative_intensity": 100, "raman_active": false, "kinetic_energy": "O 88%", "motion": "stretches I–O antisymmetrically"}, {"frequency_cm-1": 751, "symmetry": "Bg", "relative_intensity": null, "raman_active": true, "kinetic_energy": "O 88%", "motion": "stretches I–O antisymmetrically"}, {"frequency_cm-1": 752, "symmetry": "Ag", "relative_intensity": null, "raman_active": true, "kinetic_energy": "O 89%", "motion": "stretches I–O antisymmetrically"}, {"frequency_cm-1": 756, "symmetry": "Bg", "relative_intensity": null, "raman_active": true, "kinetic_energy": "O 88%", "motion": "stretches I–O antisymmetrically"}, {"frequency_cm-1": 758, "symmetry": "Bu (⊥ b)", "relative_intensity": 23, "raman_active": false, "kinetic_energy": "O 89%", "motion": "stretches I–O antisymmetrically"}, {"frequency_cm-1": 759, "symmetry": "Au (∥ b)", "relative_intensity": 2, "raman_active": false, "kinetic_energy": "O 90%", "motion": "stretches I–O"}, {"frequency_cm-1": 759, "symmetry": "Ag", "relative_intensity": null, "raman_active": true, "kinetic_energy": "O 88%", "motion": "stretches I–O antisymmetrically"}, {"frequency_cm-1": 766, "symmetry": "Au (∥ b)", "relative_intensity": 42, "raman_active": false, "kinetic_energy": "O 89%", "motion": "stretches I–O antisymmetrically"}, {"frequency_cm-1": 767, "symmetry": "Bu (⊥ b)", "relative_intensity": 79, "raman_active": false, "kinetic_energy": "O 87%", "motion": "stretches I–O antisymmetrically"}, {"frequency_cm-1": 772, "symmetry": "Au (∥ b)", "relative_intensity": 5, "raman_active": false, "kinetic_energy": "O 87%", "motion": "stretches I–O antisymmetrically"}, {"frequency_cm-1": 773, "symmetry": "Bg", "relative_intensity": null, "raman_active": true, "kinetic_energy": "O 88%", "motion": "stretches I–O antisymmetrically"}, {"frequency_cm-1": 774, "symmetry": "Bu (⊥ b)", "relative_intensity": 6, "raman_active": false, "kinetic_energy": "O 88%", "motion": "stretches I–O antisymmetrically"}, {"frequency_cm-1": 775, "symmetry": "Ag", "relative_intensity": null, "raman_active": true, "kinetic_energy": "O 88%", "motion": "stretches I–O antisymmetrically"}, {"frequency_cm-1": 784, "symmetry": "Bg", "relative_intensity": null, "raman_active": true, "kinetic_energy": "O 88%", "motion": "stretches I–O antisymmetrically"}, {"frequency_cm-1": 793, "symmetry": "Ag", "relative_intensity": null, "raman_active": true, "kinetic_energy": "O 87%", "motion": "stretches I–O antisymmetrically"}, {"frequency_cm-1": 794, "symmetry": "Au (∥ b)", "relative_intensity": 0, "raman_active": false, "kinetic_energy": "O 92%", "motion": "stretches I–O"}, {"frequency_cm-1": 804, "symmetry": "Bu (⊥ b)", "relative_intensity": 7, "raman_active": false, "kinetic_energy": "O 92%", "motion": "stretches I–O"}, {"frequency_cm-1": 807, "symmetry": "Bg", "relative_intensity": null, "raman_active": true, "kinetic_energy": "O 91%", "motion": "stretches I–O"}, {"frequency_cm-1": 813, "symmetry": "Ag", "relative_intensity": null, "raman_active": true, "kinetic_energy": "O 93%", "motion": "stretches I–O symmetrically"}, {"frequency_cm-1": 815, "symmetry": "Bg", "relative_intensity": null, "raman_active": true, "kinetic_energy": "O 92%", "motion": "stretches I–O"}, {"frequency_cm-1": 818, "symmetry": "Ag", "relative_intensity": null, "raman_active": true, "kinetic_energy": "O 93%", "motion": "stretches I–O symmetrically"}, {"frequency_cm-1": 819, "symmetry": "Au (∥ b)", "relative_intensity": 2, "raman_active": false, "kinetic_energy": "O 93%", "motion": "stretches I–O symmetrically"}, {"frequency_cm-1": 821, "symmetry": "Bu (⊥ b)", "relative_intensity": 22, "raman_active": false, "kinetic_energy": "O 92%", "motion": "stretches I–O"}, {"frequency_cm-1": 822, "symmetry": "Bu (⊥ b)", "relative_intensity": 8, "raman_active": false, "kinetic_energy": "O 92%", "motion": "stretches I–O"}, {"frequency_cm-1": 830, "symmetry": "Bg", "relative_intensity": null, "raman_active": true, "kinetic_energy": "O 92%", "motion": "stretches I–O"}, {"frequency_cm-1": 840, "symmetry": "Au (∥ b)", "relative_intensity": 4, "raman_active": false, "kinetic_energy": "O 91%", "motion": "stretches I–O"}, {"frequency_cm-1": 860, "symmetry": "Ag", "relative_intensity": null, "raman_active": true, "kinetic_energy": "O 93%", "motion": "stretches I–O"}, {"frequency_cm-1": 869, "symmetry": "Bg", "relative_intensity": null, "raman_active": true, "kinetic_energy": "O 92%", "motion": "stretches I–O"}, {"frequency_cm-1": 870, "symmetry": "Au (∥ b)", "relative_intensity": 3, "raman_active": false, "kinetic_energy": "O 91%", "motion": "stretches I–O"}, {"frequency_cm-1": 871, "symmetry": "Bu (⊥ b)", "relative_intensity": 4, "raman_active": false, "kinetic_energy": "O 92%", "motion": "stretches I–O"}]}, "ground_state": {"method": "r²SCAN", "program": "dft", "energy_above_hull_meV_per_atom": 5, "magnetic_order": "ferromagnetic", "kind_of_order_is_decided_in_this_method": false}, "notes_on_the_results": {"notes": ["The Born charges, as means over directions and each element's atoms, are 4.73 for Gd, 3.49 for I and −1.69 for O. A line's dipole needn't follow from the mean Born charges, since their principal values run from 2.59 to 4.41 for I and from −3.51 to −0.87 for O.", "The remaining notes are on the crystal's structure and ground state.", "The crystal lies 5 meV per atom above another structure of this formula, one from the Materials Project in space group P2_1/c too but with its atoms arranged differently.", "The magnetic order is undecided, since the lowest states are too close to rank with confidence."]}, "run_times": {"this_property": ["r²SCAN finite-difference Γ-point phonons with their ground state (52 atoms, 18 k-points, spin-polarised): 59 min on 16 vCPUs (Intel Xeon).", "r²SCAN single point with Berry-phase polarisation, 79 runs (52 atoms, 24 k-points, spin-polarised): 55 s to 5.2 min each on 16 vCPUs (Intel Xeon), summing to 2.2 h.", "HSE06 single point (52 atoms, 4 k-points, spin-polarised): 2.1 min on 16 vCPUs (Intel Xeon).", "HSE06 DFPT permittivity and Born charges with their ground state (52 atoms, 4 k-points, further k-points of its own for the field's response, spin-polarised): 27 min on 32 vCPUs (Intel Xeon).", "Together these used 66 vCPU-hours."]}}